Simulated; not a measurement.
{"material": "K(110) on Ti-ended Ti₅Si₃(0001) (Mn₅Si₃ structure)", "family": "metal films on silicides and a germanide", "design": {"metal": "K(110)", "substrate": "Ti5Si3(0001):Ti"}, "interface": "K(110) on Ti-ended Ti₅Si₃(0001) (Mn₅Si₃ structure)", "metal_structure": "bcc", "model": "A clean film on a clean face, at 0 K. It is strained to a common cell with at least six of its atoms to a layer, and never to a smaller one or a multiple of that, even where the two lattices match, so it usually meets the face at many different sites. The work of adhesion is the work to part them, or twice the metal's surface energy if that is less. The contact angle follows from it by the Young–Dupré equation.", "method": "r²SCAN+rVV10 with PAW at 450 eV, in the DFT code. The learned potential PET-MAD searched for the face's reconstruction and the film's placing, and DFT relaxed the lowest that it found, with the ceramic's lower half held and the film's outer layers rigid. There is no dipole correction. Each material's crystal and surface energy, and an insulator's band edges, were calculated once beforehand, and aren't among this design's timed runs.", "check_against_measurements": {"summary": "No measurement of wetting was found for these crystals, so the values are unchecked. On insulating oxides and halides, the same method's changes were 0.73 J/m² off, against 0.84 for predicting none.", "properties": {}}, "warnings": ["This face's ending names its highest atoms, or an ionic crystal's highest cation, which needn't make up its whole outer plane."], "caution": "Some of these results are doubtful; see the notes after them.", "work_of_adhesion_J_per_m2": 0.26, "work_to_part_J_per_m2": 0.75, "work_to_part_before_sides_relax_J_per_m2": 0.82, "work_to_part_by_PET_MAD_J_per_m2": 0.54, "given_back_as_sides_relax_J_per_m2": {"film": 0.06, "ceramic": 0.01}, "contact_angle_degrees": 0, "metal_surface_energy_J_per_m2": 0.13, "ceramic_surface_energy_mean_of_both_faces_J_per_m2": 2.35, "first_layer_above_highest_ceramic_atom_angstrom": 2.33, "first_layer_to_nearest_ceramic_atom": {"K–Ti": {"least_angstrom": 3.37, "mean_angstrom": 3.47, "film_atoms": 7, "film_atoms_near_the_least": 7, "near_means_within_angstrom": 0.35}, "K–Si": {"least_angstrom": 3.51, "mean_angstrom": 3.74, "film_atoms": 7, "film_atoms_near_the_least": 6, "near_means_within_angstrom": 0.35}}, "in_the_top_angstrom_of_a_cell_of_the_bare_face": "2 Ti", "area_angstrom2": 143.5, "film_principal_strains": [0.0406, -0.0088], "angle_as_laid_between_film_shortest_in_plane_bond_and_face_shortest_repeat_degrees": 23.4, "k_mesh": [4, 2, 1], "crystals": ["Ti₅Si₃ is indexed in P63/mcm, with a = 7.432 Å, c = 5.100 Å, as DFT relaxed it. It started from the Crystallography Open Database's entry 1541130, which PET-MAD relaxed first."], "structure_relaxed_by_PET_MAD": {"cell_angstrom": [[-3.716, 6.436, 0.0], [-14.864, -12.872, 0.0], [0.0, 0.0, 33.519]], "elements": ["Ti", "Ti", "Ti", "Ti", "Ti", "Ti", "Ti", "Ti", "Ti", "Si", "Si", "Si", "Si", "Si", "Si", "Si", "Si", "Si", "Ti", "Ti", "Ti", "Ti", "Ti", "Ti", "Ti", "Ti", "Ti", "Ti", "Ti", "Ti", "Ti", "Ti", "Ti", "Si", "Si", "Si", "Si", "Si", "Si", "Si", "Si", "Si", "Ti", "Ti", "Ti", "Ti", "Ti", "Ti", "Ti", "Ti", "Ti", "Ti", "Ti", "Ti", "Ti", "Ti", "Ti", "Si", "Si", "Si", "Si", "Si", "Si", "Si", "Si", "Si", "Ti", "Ti", "Ti", "Ti", "Ti", "Ti", "Ti", "Ti", "Ti", "Ti", "Ti", "Ti", "Ti", "Ti", "Ti", "Si", "Si", "Si", "Si", "Si", "Si", "Si", "Si", "Si", "Ti", "Ti", "Ti", "Ti", "Ti", "Ti", "K", "K", "K", "K", "K", "K", "K", "K", "K", "K", "K", "K", "K", "K", "K", "K", "K", "K", "K", "K", "K", "K", "K", "K", "K", "K", "K", "K"], "positions_angstrom": [[-16.707, -6.435, 5.673], [-5.559, 0.001, 5.673], [-9.275, -6.435, 5.673], [-12.084, -8.059, 5.672], [-4.653, 4.814, 5.672], [-8.369, -1.622, 5.672], [-12.084, -4.812, 5.672], [-15.8, -11.248, 5.672], [-8.368, 1.624, 5.672], [-14.02, -6.435, 5.5], [-2.872, 0.001, 5.5], [-10.304, 0.001, 5.5], [-13.426, -10.383, 5.5], [-5.994, 2.489, 5.5], [-9.71, -3.947, 5.5], [-13.426, -2.487, 5.503], [-17.142, -8.924, 5.503], [-5.994, -2.487, 5.503], [-14.863, -4.291, 6.614], [-3.716, 2.146, 6.614], [-7.431, -4.291, 6.614], [-14.862, -8.58, 6.614], [-3.714, -2.144, 6.614], [-11.146, -2.144, 6.614], [-12.982, -6.435, 8.087], [-1.835, 0.001, 8.087], [-9.267, 0.001, 8.087], [-13.945, -11.282, 8.088], [-6.514, 1.591, 8.088], [-10.23, -4.845, 8.088], [-10.229, -8.026, 8.089], [-17.661, -8.026, 8.089], [-6.513, -1.59, 8.089], [-15.634, -6.436, 8.052], [-4.486, 0.0, 8.052], [-8.202, -6.436, 8.052], [-12.62, -8.986, 8.053], [-5.188, 3.886, 8.053], [-8.904, -2.55, 8.053], [-12.62, -3.885, 8.052], [-16.336, -10.321, 8.052], [-5.188, -3.885, 8.052], [-14.864, -8.581, 9.327], [-3.716, -2.145, 9.327], [-11.148, -2.145, 9.327], [-14.864, -4.291, 9.327], [-3.716, 2.145, 9.327], [-7.432, -4.291, 9.327], [-16.719, -6.443, 10.624], [-5.574, -0.002, 10.599], [-9.292, -6.431, 10.615], [-12.072, -8.047, 10.617], [-4.643, 4.826, 10.629], [-8.363, -1.603, 10.611], [-12.076, -4.826, 10.615], [-0.927, 1.604, 10.618], [-8.362, 1.609, 10.618], [-14.067, -6.442, 10.608], [-2.925, -0.003, 10.61], [-10.357, 0.009, 10.607], [-13.397, -10.345, 10.612], [-5.971, 2.531, 10.603], [-9.689, -3.895, 10.596], [-13.4, -2.532, 10.61], [-2.252, 3.899, 10.624], [-5.972, -2.534, 10.584], [-14.855, -4.308, 11.947], [-3.725, 2.143, 11.95], [-7.443, -4.27, 11.947], [-14.852, -8.59, 11.954], [-3.722, -2.155, 11.942], [-11.154, -2.121, 11.95], [-12.987, -6.439, 13.056], [-1.864, -0.01, 13.058], [-9.29, 0.014, 13.053], [-13.929, -11.28, 13.062], [-6.518, 1.603, 13.041], [-10.221, -4.818, 13.02], [-10.209, -8.023, 13.048], [-2.793, 4.82, 13.087], [-6.527, -1.604, 12.99], [-15.645, -6.458, 13.268], [-4.524, -0.014, 13.223], [-8.222, -6.396, 13.281], [-12.585, -8.983, 13.248], [-5.192, 3.894, 13.277], [-8.918, -2.515, 13.284], [-12.604, -3.888, 13.242], [-1.468, 2.528, 13.242], [-5.195, -3.893, 13.262], [-14.82, -8.618, 14.449], [-3.752, -2.14, 14.443], [-11.189, -2.096, 14.44], [-14.832, -4.32, 14.439], [-3.73, 2.1, 14.437], [-7.44, -4.227, 14.453], [-5.211, 3.911, 17.097], [-10.331, 5.989, 16.243], [-10.714, 0.131, 17.319], [-14.864, 1.708, 16.508], [-15.261, -1.983, 16.812], [-19.681, -0.141, 17.032], [-4.714, 7.949, 16.599], [-3.457, 5.232, 20.869], [-7.668, 7.066, 20.357], [-8.238, 2.532, 20.348], [-12.519, 3.964, 20.402], [-13.153, -0.537, 20.835], [-17.293, 1.449, 20.522], [-17.848, -3.142, 20.471], [-5.882, 3.727, 24.271], [-10.129, 5.566, 24.271], [-10.66, 0.968, 24.271], [-14.907, 2.807, 24.271], [-15.437, -1.79, 24.271], [-19.684, 0.049, 24.271], [-5.351, 8.324, 24.271], [-3.494, 5.106, 28.019], [-7.74, 6.945, 28.019], [-8.271, 2.348, 28.019], [-12.518, 4.186, 28.019], [-13.049, -0.411, 28.019], [-17.295, 1.428, 28.019], [-17.826, -3.169, 28.019]]}, "structure_relaxed_by_DFT": {"cell_angstrom": [[-3.716, 6.436, 0.0], [-14.864, -12.872, 0.0], [0.0, 0.0, 33.519]], "elements": ["Ti", "Ti", "Ti", "Ti", "Ti", "Ti", "Ti", "Ti", "Ti", "Si", "Si", "Si", "Si", "Si", "Si", "Si", "Si", "Si", "Ti", "Ti", "Ti", "Ti", "Ti", "Ti", "Ti", "Ti", "Ti", "Ti", "Ti", "Ti", "Ti", "Ti", "Ti", "Si", "Si", "Si", "Si", "Si", "Si", "Si", "Si", "Si", "Ti", "Ti", "Ti", "Ti", "Ti", "Ti", "Ti", "Ti", "Ti", "Ti", "Ti", "Ti", "Ti", "Ti", "Ti", "Si", "Si", "Si", "Si", "Si", "Si", "Si", "Si", "Si", "Ti", "Ti", "Ti", "Ti", "Ti", "Ti", "Ti", "Ti", "Ti", "Ti", "Ti", "Ti", "Ti", "Ti", "Ti", "Si", "Si", "Si", "Si", "Si", "Si", "Si", "Si", "Si", "Ti", "Ti", "Ti", "Ti", "Ti", "Ti", "K", "K", "K", "K", "K", "K", "K", "K", "K", "K", "K", "K", "K", "K", "K", "K", "K", "K", "K", "K", "K", "K", "K", "K", "K", "K", "K", "K"], "positions_angstrom": [[-16.707, -6.435, 5.673], [-5.559, 0.001, 5.673], [-9.275, -6.435, 5.673], [-12.084, -8.059, 5.672], [-4.653, 4.814, 5.672], [-8.369, -1.622, 5.672], [-12.084, -4.812, 5.672], [-15.8, -11.248, 5.672], [-8.368, 1.624, 5.672], [-14.02, -6.435, 5.5], [-2.872, 0.001, 5.5], [-10.304, 0.001, 5.5], [-13.426, -10.383, 5.5], [-5.994, 2.489, 5.5], [-9.71, -3.947, 5.5], [-13.426, -2.487, 5.503], [-17.142, -8.924, 5.503], [-5.994, -2.487, 5.503], [-14.863, -4.291, 6.614], [-3.716, 2.146, 6.614], [-7.431, -4.291, 6.614], [-14.862, -8.58, 6.614], [-3.714, -2.144, 6.614], [-11.146, -2.144, 6.614], [-12.982, -6.435, 8.087], [-1.835, 0.001, 8.087], [-9.267, 0.001, 8.087], [-13.945, -11.282, 8.088], [-6.514, 1.591, 8.088], [-10.23, -4.845, 8.088], [-10.229, -8.026, 8.089], [-17.661, -8.026, 8.089], [-6.513, -1.59, 8.089], [-15.634, -6.436, 8.052], [-4.486, 0.0, 8.052], [-8.202, -6.436, 8.052], [-12.62, -8.986, 8.053], [-5.188, 3.886, 8.053], [-8.904, -2.55, 8.053], [-12.62, -3.885, 8.052], [-16.336, -10.321, 8.052], [-5.188, -3.885, 8.052], [-14.864, -8.581, 9.327], [-3.716, -2.145, 9.327], [-11.148, -2.145, 9.327], [-14.864, -4.291, 9.327], [-3.716, 2.145, 9.327], [-7.432, -4.291, 9.327], [-16.72, -6.442, 10.609], [-5.577, -0.004, 10.583], [-9.294, -6.43, 10.605], [-12.069, -8.047, 10.6], [-4.644, 4.827, 10.617], [-8.358, -1.6, 10.592], [-12.072, -4.829, 10.597], [-0.925, 1.602, 10.606], [-8.358, 1.605, 10.596], [-14.064, -6.443, 10.596], [-2.924, -0.002, 10.598], [-10.355, 0.007, 10.593], [-13.397, -10.347, 10.6], [-5.971, 2.528, 10.586], [-9.687, -3.896, 10.585], [-13.399, -2.531, 10.598], [-2.253, 3.902, 10.61], [-5.969, -2.535, 10.574], [-14.852, -4.307, 11.935], [-3.723, 2.145, 11.939], [-7.439, -4.277, 11.928], [-14.851, -8.593, 11.941], [-3.714, -2.153, 11.928], [-11.151, -2.125, 11.932], [-12.99, -6.442, 13.032], [-1.876, -0.013, 13.035], [-9.288, 0.014, 13.027], [-13.918, -11.269, 13.042], [-6.516, 1.604, 13.009], [-10.211, -4.813, 13.0], [-10.2, -8.034, 13.028], [-2.79, 4.81, 13.061], [-6.516, -1.611, 12.965], [-15.645, -6.461, 13.258], [-4.527, -0.015, 13.215], [-8.212, -6.398, 13.279], [-12.577, -8.983, 13.24], [-5.193, 3.891, 13.289], [-8.906, -2.515, 13.245], [-12.593, -3.895, 13.235], [-1.461, 2.521, 13.249], [-5.189, -3.898, 13.23], [-14.811, -8.614, 14.431], [-3.769, -2.145, 14.432], [-11.158, -2.104, 14.417], [-14.825, -4.333, 14.421], [-3.73, 2.09, 14.424], [-7.429, -4.21, 14.435], [-5.154, 3.971, 17.049], [-10.354, 6.04, 16.253], [-10.735, 0.145, 17.264], [-15.012, 1.711, 16.532], [-15.376, -1.935, 16.729], [-19.79, -0.15, 16.965], [-4.718, 7.951, 16.581], [-3.434, 5.187, 20.869], [-7.657, 7.042, 20.259], [-8.236, 2.5, 20.314], [-12.513, 3.967, 20.335], [-13.143, -0.538, 20.783], [-17.317, 1.468, 20.46], [-17.845, -3.132, 20.413], [-5.882, 3.727, 24.28], [-10.128, 5.566, 24.28], [-10.659, 0.969, 24.28], [-14.906, 2.808, 24.28], [-15.437, -1.789, 24.28], [-19.684, 0.05, 24.28], [-5.351, 8.325, 24.28], [-3.493, 5.107, 28.029], [-7.74, 6.945, 28.029], [-8.27, 2.348, 28.029], [-12.517, 4.187, 28.029], [-13.048, -0.41, 28.029], [-17.295, 1.429, 28.029], [-17.826, -3.168, 28.029]]}, "work_of_adhesion_is_capped": "The calculated work to part is larger than the metal's own work of cohesion, so the work of adhesion is the latter. The work to part is the interface's, and a margin of under about 0.1 J/m² doesn't settle which would break first.", "notes_on_the_results": {"warnings": ["The first layer's atoms have moved sideways against one another by 0.6 Å in rms, so that layer has turned or rearranged under the rest of the film, and the results are for that structure. In PET-MAD this placing takes 0.54 J/m² to part, against a median of 0.54 for all 16."]}, "run_times": ["search of a film's placings with PET-MAD (124 atoms): 93 s on 16 vCPUs (AMD EPYC).", "r²SCAN+rVV10 relaxation of a slab, 5 runs (28 to 124 atoms): 60 to 567 s each on 16 vCPUs (AMD EPYC, Intel Xeon)."]}